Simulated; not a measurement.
{"film": "fluorosilicate glass (SiOF) with 7% F", "guest": "Hf", "method": "Plane-wave PAW DFT in our DFT code, at Γ, in fixed periodic cells with one added atom of the guest. Many starts were proposed by a learned potential, and r²SCAN found every structure here, with a cutoff of 330 eV, coarse grids and a held total spin. Energies are single points at those structures, with a free spin and the program's search for lower electronic states, in r²SCAN, r²SCAN+rVV10 and PBEsol at 570 eV, and in HSE06 and DD-PBE0 at 510 eV. (The cutoffs are smooth, and the program's warnings quote their upper ends, 10% higher.) Another method may prefer another site, spin or path than r²SCAN's. DD-PBE0 is PBE0 with 1/ε∞ of exact exchange, here 0.48. A full shell with a wide gap was tested for a magnetic state only in r²SCAN. There is no spin–orbit coupling, and no thermal or zero-point term. A cell's highest filled and lowest empty Kohn–Sham levels are given where they lie at the guest, shifted for its images, which can put them outside the gap.", "cells": "The film is modelled by 5 periodic cells, with no surface, which were chosen from 12 for a low energy and a wide gap. Each was built from chosen groups, with no dangling bond, by Wooten, Winer and Weaire's bond switching on our own rough springs, at a chosen 2.1 g/cm³, so its chemistry is assumed, and a deposited film has more defects. The learned potential PET-MAD-S 1.6 then relaxed each, with or without a brief anneal, and kept whichever of 50 or more local disturbances lowered it, and r²SCAN+rVV10 relaxed it to zero stress. This record uses 3 of them.", "check_against_measurements": "We found no measured energy of solution or charge level to check these against. Ten ions' bonds in silica, two silicate glasses and As₂Se₃ were a mean of 3.7% from those in X-ray absorption, and mostly too long, which missed our mark of 3%. The measured ions have compensating charges nearby, which these lack, and six are in a glass of another composition.", "known_errors": "Cells scatter by a median 0.14 eV, and in 10 trials another seed's first search moved the stablest energy by a mean of 0.15 eV (each about 6% of a typical one), and at worst by 0.65 eV. In cells four times as large, 9 energies at charge +1 moved by a mean of 0.02 eV (about 1%), 16 at +2 by 0.10 eV (2%), and 10 at higher charges by 0.25 eV (5%), and at worst by 0.53 eV. About a tenth of charged sites have a potential that is centred away from the guest, and can be further off. VASP's r²SCAN, at the same structures, differed from 21 energies of solution by a mean of 0.04 eV (1.5%). A search twice as hard found a site over 0.1 eV lower for 16 of 81 charges, and ended that much higher for 3. Real films have rarer and deeper sites, and other defects, than a few small cells do, and their density may differ.", "film_alone": {"atoms_in_a_cell": {"Si": 36, "F": 8, "O": 68}, "density_g_per_cm3": 2.2, "r²SCAN_permittivity_at_Γ_as_a_median_of_three_cells": {"static": 3.58, "optical": 2.07}, "gap_at_Γ_eV": {"r²SCAN": 6.57, "r²SCAN+rVV10": 6.45, "PBEsol": 5.86, "HSE06": 7.68, "DD-PBE0": 10.86}}, "definitions": "An energy of solution is that of moving one atom from its own crystal (hcp Hf, relaxed in each semilocal method on a dense mesh), or from the vacuum, to the lowest site found in a cell. Any electrons go to or from the middle of that method's gap. A real contact sets another Fermi level, and each eV higher adds the charge × 1 eV, so a negative energy needn't mean that the metal dissolves. A charge is the whole cell's, and needn't be the guest's oxidation state. Its images are corrected by Kumagai and Oba's scheme. Charges from 0 to +3 were tried. A learned potential relaxed over 100 starts in a cell, in its voids and its bonds, and at each charge r²SCAN relaxed the lowest few and some others. The guest replaces no atom, so a slow reaction with the film could end lower. A charge has values only if r²SCAN leaves no loose electron, hole or spin in the film in at least half of the cells, though the film's own bonds may take up or give a pair of electrons. A level under 0 or over the gap lies in a band. Two of the film's atoms count as bonded up to 0.33 Å over their covalent radii's sum, unless both are Si, Ge, B or P and they share two or more N, O or C neighbours. A bond is listed as broken or made only if their distance also changes by over 0.5 Å, and a metal's contacts with metals, Si or Ge aren't listed.", "stablest_charge_at_mid-gap": {"r²SCAN": "+1", "r²SCAN+rVV10": "+1", "PBEsol": "+1", "HSE06": "+1", "DD-PBE0": "+2"}, "its_mean_energy_of_solution_eV": {"from_its_crystal": {"r²SCAN": 1.38, "r²SCAN+rVV10": 1.25, "PBEsol": 1.64}, "from_the_free_atom": {"r²SCAN": -4.99, "r²SCAN+rVV10": -5.44, "PBEsol": -5.42, "HSE06": -4.81, "DD-PBE0": -5.17}}, "references'_moments_μB": {"the_free_atom": 2.0}, "mean_charge_levels_over_the_valence_edge_eV": {"r²SCAN": {"+3/+2": 0.55, "+2/+1": 2.86, "+1/0": 3.71}, "r²SCAN+rVV10": {"+3/+2": 0.59, "+2/+1": 2.86, "+1/0": 3.68}, "PBEsol": {"+3/+2": 0.22, "+2/+1": 2.69, "+1/0": 3.15}, "HSE06": {"+3/+2": 1.33, "+2/+1": 3.72, "+1/0": 4.58}, "DD-PBE0": {"+3/+2": 3.46, "+2/+1": 5.62, "+1/0": 6.71}}, "methods_agree_on": {"the_stablest_charge": false, "the_sign_from_its_crystal": true, "the_sign_from_the_free_atom": true}, "by_charge": {"0": {"mean_from_its_crystal_eV": {"r²SCAN": 1.8, "r²SCAN+rVV10": 1.7, "PBEsol": 1.86}, "mean_from_the_free_atom_eV": {"r²SCAN": -4.56, "r²SCAN+rVV10": -4.98, "PBEsol": -5.2, "HSE06": -4.08, "DD-PBE0": -3.7}, "r²SCAN_lowest_sites": {"cell 1": {"from_its_crystal_eV": 2.0, "film's_bonds_changed": {"broken": {"Si–O": 1, "Si–F": 1}}, "neighbours_Å": "O 1.91, F 1.92, O 2.10, O 2.21, F 2.30, F 2.47", "guest's_Bader_charge_e": 2.63, "cell's_moment_μB": 0, "highest_filled_level": {"over_the_film's_valence_edge_eV": 3.1, "share_on_the_guest": 0.07}, "atoms_within_3.6_Å_of_the_guest_xyz": "O -1.63 0.52 0.83; F 1.18 -0.47 1.43; O -0.38 -2.05 -0.29; O -0.97 -0.42 -1.93; F 1.99 -0.27 -1.12; F 1.17 2.02 0.81; Si -0.62 1.18 -2.36; Si -1.63 -2.02 -1.85; Si -2.88 1.31 1.46; F -2.93 -1.66 -0.94; Si -0.08 -3.53 0.30"}, "cell 2": {"from_its_crystal_eV": 1.67, "film's_bonds_changed": {"broken": {"Si–O": 3, "Si–F": 1}, "made": {"Si–Si": 1}}, "neighbours_Å": "O 1.91, F 1.91, O 1.92, O 1.95", "guest's_Bader_charge_e": 2.73, "cell's_moment_μB": 0, "atoms_within_3.6_Å_of_the_guest_xyz": "O 0.57 1.73 0.56; F -1.23 -0.60 1.34; O 1.58 -1.10 0.01; O -0.49 0.31 -1.86; O -2.70 -1.30 -0.92; Si 1.14 3.10 -0.11; Si -0.56 0.68 -3.41; Si 2.92 -1.97 0.13"}, "cell 3": {"film's_bonds_changed": {"broken": {"Si–O": 3, "Si–F": 1}, "made": {"Si–Si": 1, "Si–O": 1}}, "neighbours_Å": "O 1.90, O 1.91, F 1.93, O 2.74, Si 2.79, O 3.00", "cell's_moment_μB": 0, "highest_filled_level": {"over_the_film's_valence_edge_eV": 1.96, "share_on_the_guest": 0.21}, "lowest_empty_level": {"over_the_film's_valence_edge_eV": 5.88, "share_on_the_guest": 0.51}, "atoms_within_3.6_Å_of_the_guest_xyz": "O 0.02 -1.58 1.04; O 0.12 -0.46 -1.85; F -1.54 1.14 0.26; O 0.51 2.10 1.68; Si 2.75 0.22 0.37; O -2.46 -1.51 -0.79; Si 0.69 -2.79 1.88; Si -0.06 -1.30 -3.23; O 2.94 1.86 0.56; Si 1.79 2.90 1.02"}}}, "+1": {"mean_from_its_crystal_eV": {"r²SCAN": 1.38, "r²SCAN+rVV10": 1.25, "PBEsol": 1.64}, "mean_from_the_free_atom_eV": {"r²SCAN": -4.99, "r²SCAN+rVV10": -5.44, "PBEsol": -5.42, "HSE06": -4.81, "DD-PBE0": -4.98}, "r²SCAN_lowest_sites": {"cell 1": {"from_its_crystal_eV": 1.74, "charge_correction_in_that_eV": 0.46, "film's_bonds_changed": {"broken": {"Si–F": 1}}, "neighbours_Å": "F 1.86, O 2.39, O 2.40, O 2.44, O 2.47, Si 2.69", "guest's_Bader_charge_e": 1.99, "cell's_moment_μB": 1.0, "guest's_Hirshfeld_moment_μB": 0.75, "highest_filled_level": {"over_the_film's_valence_edge_eV": 3.43, "share_on_the_guest": 0.67}, "lowest_empty_level": {"over_the_film's_valence_edge_eV": 5.06, "share_on_the_guest": 0.59}, "atoms_within_3.6_Å_of_the_guest_xyz": "F 1.62 0.39 -0.83; O -2.07 0.51 -1.08; O 0.55 -2.16 -0.90; O -1.46 -1.89 0.49; O -1.04 2.22 0.31; Si 1.10 0.26 2.44; Si -2.56 1.77 -0.09; Si -0.62 -3.12 -0.24; O 1.36 3.10 0.35; O 2.22 1.49 2.31; Si 2.16 -2.52 -1.23"}, "cell 2": {"from_its_crystal_eV": 1.54, "charge_correction_in_that_eV": 0.5, "film's_bonds_changed": {"broken": {"Si–F": 1, "Si–O": 1}}, "neighbours_Å": "F 1.88, O 1.90, O 2.26, O 2.34, O 2.42, O 2.47", "guest's_Bader_charge_e": 2.54, "cell's_moment_μB": 1.0, "guest's_Hirshfeld_moment_μB": 0.33, "highest_filled_level": {"over_the_film's_valence_edge_eV": 2.31, "share_on_the_guest": 0.25}, "lowest_empty_level": {"over_the_film's_valence_edge_eV": 3.99, "share_on_the_guest": 0.27}, "atoms_within_3.6_Å_of_the_guest_xyz": "F -1.42 1.22 -0.23; O 1.23 0.27 -1.43; O 1.14 1.62 1.09; O 0.21 -2.30 0.36; O -1.62 -1.52 -0.98; O 1.93 -0.82 1.30; Si 1.29 0.42 2.41; Si 1.63 -2.42 1.25; Si -1.20 -2.93 -0.24; Si 2.71 0.58 -2.00; F -2.36 0.37 2.58"}, "cell 3": {"from_its_crystal_eV": 0.85, "charge_correction_in_that_eV": 0.49, "film's_bonds_changed": {"broken": {"Si–O": 2}, "made": {"Si–Si": 1}}, "neighbours_Å": "O 1.91, O 1.93, O 2.18, O 2.37", "cell's_moment_μB": 1.0, "guest's_Hirshfeld_moment_μB": 0.81, "highest_filled_level": {"over_the_film's_valence_edge_eV": 2.34, "share_on_the_guest": 0.72}, "lowest_empty_level": {"over_the_film's_valence_edge_eV": 4.6, "share_on_the_guest": 0.54}, "atoms_within_3.6_Å_of_the_guest_xyz": "O 0.76 0.47 -1.69; O -0.71 1.55 0.91; O 0.70 -0.88 1.87; O 1.12 -2.08 -0.15; Si 1.56 -2.25 1.43; Si 2.26 0.79 -2.22; Si -0.48 3.10 1.29; Si 0.41 -0.25 3.40; O 3.20 0.86 -0.91; O -3.00 1.02 -1.46"}}}, "+2": {"mean_from_its_crystal_eV": {"r²SCAN": 1.81, "r²SCAN+rVV10": 1.61, "PBEsol": 1.88}, "mean_from_the_free_atom_eV": {"r²SCAN": -4.56, "r²SCAN+rVV10": -5.08, "PBEsol": -5.18, "HSE06": -4.69, "DD-PBE0": -5.17}, "r²SCAN_lowest_sites": {"cell 1": {"from_its_crystal_eV": 2.01, "charge_correction_in_that_eV": 1.76, "film's_bonds_changed": {"broken": {"Si–F": 1}}, "neighbours_Å": "F 1.84, O 2.20, O 2.23, O 2.27, O 2.41, Si 2.82", "guest's_Bader_charge_e": 2.45, "cell's_moment_μB": 0, "highest_filled_level": {"over_the_film's_valence_edge_eV": -0.49, "share_on_the_guest": 0.28}, "lowest_empty_level": {"over_the_film's_valence_edge_eV": 2.59, "share_on_the_guest": 0.66}, "atoms_within_3.6_Å_of_the_guest_xyz": "F 1.54 0.60 -0.82; O 0.68 -1.95 -0.75; O -1.88 0.61 -1.03; O -1.29 -1.77 0.61; O -0.81 2.24 0.34; Si 1.21 0.37 2.52; Si -2.38 1.88 -0.02; Si -0.49 -3.04 -0.15; Si 2.32 -2.37 -1.14; O -3.08 1.18 1.23; Si -2.41 0.36 -2.62; O 2.30 1.58 2.27"}, "cell 2": {"from_its_crystal_eV": 1.75, "charge_correction_in_that_eV": 1.76, "film's_bonds_changed": {"broken": {"Si–O": 2}}, "neighbours_Å": "O 1.86, O 1.92, O 2.17, F 2.26, F 2.27, O 2.35, O 2.39", "guest's_Bader_charge_e": 2.76, "cell's_moment_μB": 0, "highest_filled_level": {"over_the_film's_valence_edge_eV": -0.41, "share_on_the_guest": 0.01}, "lowest_empty_level": {"over_the_film's_valence_edge_eV": 3.79, "share_on_the_guest": 0.28}, "atoms_within_3.6_Å_of_the_guest_xyz": "O 1.34 -0.05 1.30; O 0.58 1.68 -0.72; O 1.24 -0.86 -1.56; F -1.36 -0.45 -1.75; F -1.60 1.40 0.80; O -0.08 -2.34 -0.21; O -1.13 -1.27 1.69; Si 0.82 -2.46 -1.60; Si -0.80 -2.83 1.17; Si 2.52 0.24 -2.19; Si 2.50 -0.20 2.42; Si 0.81 3.22 -1.17"}, "cell 3": {"from_its_crystal_eV": 1.66, "charge_correction_in_that_eV": 1.85, "film's_bonds_changed": {"broken": {"Si–O": 2}, "made": {"Si–Si": 1}}, "neighbours_Å": "O 1.86, O 1.87, O 2.28, O 2.34, O 2.77, O 2.84", "cell's_moment_μB": 0, "lowest_empty_level": {"over_the_film's_valence_edge_eV": 2.81, "share_on_the_guest": 0.67}, "atoms_within_3.6_Å_of_the_guest_xyz": "O 1.34 0.40 -1.23; O -0.05 1.57 1.02; O 1.09 -0.90 1.79; O -1.86 0.90 -1.10; O 1.52 -2.31 -0.17; O -1.87 -1.60 -1.43; Si -2.28 -0.25 -2.28; Si 2.03 -2.27 1.38; Si 0.31 3.06 1.63; Si 2.85 0.60 -1.91; Si 1.03 -0.35 3.42"}}}, "+3": {"mean_from_its_crystal_eV": {"r²SCAN": 4.54, "r²SCAN+rVV10": 4.24, "PBEsol": 4.6}, "mean_from_the_free_atom_eV": {"r²SCAN": -1.82, "r²SCAN+rVV10": -2.44, "PBEsol": -2.46, "HSE06": -2.18, "DD-PBE0": -3.19}, "r²SCAN_lowest_sites": {"cell 1": {"from_its_crystal_eV": 4.7, "charge_correction_in_that_eV": 3.89, "film's_bonds_changed": {"broken": {"Si–O": 1}}, "neighbours_Å": "O 1.88, O 2.15, O 2.20, O 2.21, O 2.22, O 2.25, O 2.55", "guest's_Bader_charge_e": 2.73, "cell's_moment_μB": 1.0, "guest's_Hirshfeld_moment_μB": 0.01, "highest_filled_level": {"over_the_film's_valence_edge_eV": -1.23, "share_on_the_guest": 0.0}, "lowest_empty_level": {"over_the_film's_valence_edge_eV": 1.6, "share_on_the_guest": 0.04}, "atoms_within_3.6_Å_of_the_guest_xyz": "O 1.18 -1.10 0.97; O -1.74 -1.14 0.56; O -1.00 0.69 1.84; O 0.76 1.14 -1.74; O -0.39 -1.74 -1.31; O 1.14 1.62 1.08; O -1.30 2.07 -0.73; Si -0.10 2.09 2.12; Si -2.25 -0.46 2.00; Si -1.77 -2.46 -0.57; Si -0.28 2.47 -1.96; O 1.84 -1.06 -2.45; Si 1.88 -1.14 2.47; Si 0.91 -2.36 -2.21; Si 2.82 1.35 1.41; Si 1.77 0.47 -2.97; O 3.47 0.76 0.05"}, "cell 2": {"from_its_crystal_eV": 4.53, "charge_correction_in_that_eV": 3.92, "film's_bonds_changed": {"broken": {"Si–O": 1}}, "neighbours_Å": "O 1.84, F 2.17, O 2.21, O 2.21, O 2.22, O 2.23, F 2.24", "guest's_Bader_charge_e": 2.78, "cell's_moment_μB": 1.0, "guest's_Hirshfeld_moment_μB": 0.01, "highest_filled_level": {"over_the_film's_valence_edge_eV": -1.66, "share_on_the_guest": 0.0}, "lowest_empty_level": {"over_the_film's_valence_edge_eV": 1.22, "share_on_the_guest": 0.02}, "atoms_within_3.6_Å_of_the_guest_xyz": "O 1.39 0.12 1.20; F -1.35 1.55 0.70; O 1.09 1.62 -1.03; O 0.06 -2.19 -0.28; O 1.39 -0.73 -1.57; O -1.01 -1.18 1.60; F -1.16 -0.24 -1.90; Si 2.28 0.67 -1.89; Si -0.63 -2.76 1.13; Si 1.00 -2.36 -1.67; O -3.29 -0.23 -0.73; Si 2.68 -0.08 2.21; Si -2.77 0.07 -2.21; Si -1.39 -0.72 3.22"}, "cell 3": {"from_its_crystal_eV": 4.38, "charge_correction_in_that_eV": 3.89, "film's_bonds_changed": "none", "neighbours_Å": "O 2.23, O 2.25, O 2.25, O 2.27, O 2.33, O 2.34, O 2.35, O 2.93", "guest's_Bader_charge_e": 2.28, "cell's_moment_μB": 1.0, "guest's_Hirshfeld_moment_μB": 0.71, "highest_filled_level": {"over_the_film's_valence_edge_eV": 0.59, "share_on_the_guest": 0.64}, "lowest_empty_level": {"over_the_film's_valence_edge_eV": 2.05, "share_on_the_guest": 0.66}, "atoms_within_3.6_Å_of_the_guest_xyz": "O 2.13 0.60 0.23; O -0.72 -2.01 0.72; O -1.87 1.23 0.29; O -0.62 0.39 2.15; O 0.68 0.61 -2.14; O 1.54 -1.77 -0.07; O -1.25 -0.82 -1.81; Si -0.89 0.52 -2.73; Si -2.25 0.57 1.78; O 0.88 2.77 0.33; Si 2.86 -0.81 -0.34; Si 0.69 -2.93 0.79; Si 2.41 2.23 0.55; O -2.89 -0.86 1.47; O -1.82 1.73 -2.25; Si -2.24 2.41 -0.85; Si -2.40 -2.27 0.85"}}}}, "doubts": ["Some of these results are doubtful; see the notes after them."], "notes_on_the_results": {"doubts": ["At charge 0 in cell 2, in PBEsol, an electron lies in the film, away from the guest."]}, "run_times": ["the guest's starting places, by geometry alone, 3 runs: 9 s each on 4 vCPUs (AMD EPYC 9755).", "relaxations with a learned potential, and not DFT, 24 runs (113 atoms): 4 to 29 s each on one shared H100.", "relaxations at each charge, in r²SCAN at the searches' cutoff, in our DFT code, 3 runs (113 atoms): 155 to 169 s each on one H100.", "single points in r²SCAN, then r²SCAN+rVV10, then PBEsol, with the search for lower states, in our DFT code, 15 runs (112 to 113 atoms): 63 to 348 s each on 8 vCPUs (AMD EPYC, AMD EPYC 9755).", "single points in HSE06, then DD-PBE0, with the search for lower states, in our DFT code, 3 runs (112 atoms): 13 to 17 s each on one H200.", "single points in HSE06, then DD-PBE0, with the search for lower states, in our DFT code, 12 runs (113 atoms): 24 to 48 s each on one H100.", "relaxations of the film with the guest taken out, in r²SCAN at the searches' cutoff, in our DFT code, 3 runs (112 atoms): 602 to 850 s each on 4 vCPUs (AMD EPYC 9755).", "single points in r²SCAN, with the search for lower states, in our DFT code, 3 runs (112 atoms): 60 to 212 s each on 8 vCPUs (AMD EPYC 9755).", "relaxations at each charge, in r²SCAN at the searches' cutoff, in our DFT code (113 atoms): 1,015 s on 4 vCPUs (AMD EPYC 9755).", "the free atom in r²SCAN, in our DFT code (1 atoms): 132 s on 8 vCPUs (AMD EPYC).", "the free atom in r²SCAN+rVV10, in our DFT code (1 atoms): 177 s on 8 vCPUs (AMD EPYC).", "the free atom in PBEsol, in our DFT code (1 atoms): 54 s on 8 vCPUs (AMD EPYC).", "the free atom in HSE06, in our DFT code (1 atoms): 108 s on 8 vCPUs (AMD EPYC).", "the free atom in DD-PBE0, in our DFT code (1 atoms): 169 s on 8 vCPUs (AMD EPYC 9755).", "the guest's own crystal, relaxed in r²SCAN, in our DFT code (2 atoms): 23 s on 8 vCPUs (AMD EPYC).", "the guest's own crystal, relaxed in r²SCAN+rVV10, in our DFT code (2 atoms): 26 s on 8 vCPUs (AMD EPYC).", "the guest's own crystal, relaxed in PBEsol, in our DFT code (2 atoms): 13 s on 8 vCPUs (AMD EPYC)."]}